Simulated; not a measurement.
{"material": "amorphous Al₈₀Si₁₂B₈ oxynitride with 27% N", "family": "silicate glasses and oxynitrides", "design": {"base": "Al", "second": "Si", "second_percent": 12, "third": "B", "third_percent": 8, "fourth": null, "fourth_percent": 0, "nitrogen": 27}, "nominal_atomic_percent": {"Al": 33.69, "B": 3.37, "N": 15.63, "O": 42.26, "Si": 5.05}, "method": "One cell of this glass, which learned potentials quenched from the melt and DFT then relaxed. One cell's values scatter about the glass's. Springs kept the hot anions from pairing. So fast a quench leaves more disorder than a real glass has, and the composition may really crystallise or unmix. VASP then calculated the cells in r²SCAN+rVV10 at one k-point, without spin. A cell counts as relaxed if no force is over 0.15 eV/Å. A learned potential proposes how the ions follow a strain or a field, and directions in which it slides are pinned. That can leave one cell's modulus a fifth too high. The moduli are Voigt's averages, an upper bound. Neighbours are counted within 1.32 times the cation's usual distance to its three nearest anions, and their means are over the cations. The mean bond length averages each kind of bond's median. The formation energy is from the elements' crystals and molecules, whose runs had their own cutoff and k-meshes, with no correction. The electrons' responses are plain r²SCAN's. The spectrum is of independent electrons on a finer mesh, with the empty bands raised by HSE06's shift. Tauc's line is fitted where α is 30,000 to 200,000 per cm, and no gap is given where it ends well below the cells' lowest transitions. The index is at 633 nm, from ε∞ in a finite field, with that spectrum's dispersion.", "check_against_measurements": {"summary": "Against measurements on dense films and bulk glasses of oxides and oxynitrides, this method's mean error, and its root-mean-square error in a change, were: density 1% low and 5% (45 cases); Young's modulus 18% low and 21% (29 cases); index 1% high and 3% (34 cases); dielectric constant κ 3% low and 37% (76 cases); Tauc gap 13% low and 23% (31 cases, and 1 with no value). Over amorphous materials of all sorts, they were 1% high and 2% for 50 bond lengths, and 1% high and 13% for 53 coordination numbers. No formation energy or thermal conductivity was compared.", "properties": {"density": {"bar": "met", "least_change_taken_as_resolved": "12%"}, "Young's modulus": {"bar": "missed, with an error in a change of 21% (23% among films), against a bar of 11% and 64% for predicting no change", "least_change_taken_as_resolved": "26%"}, "refractive index": {"bar": "missed, with an error in a change of 4.1% among films, against a bar of 3.5% and 19% for predicting no change", "least_change_taken_as_resolved": "7%"}, "dielectric constant κ": {"bar": "missed, with an error in a change of 37% (45% among films), against a bar of 15% and 90% for predicting no change", "least_change_taken_as_resolved": "45%"}, "Tauc gap": {"bar": "missed, with an error in a change of 23%, against a bar of 9% and 39% for predicting no change", "least_change_taken_as_resolved": "26%"}, "mean bond length": {"bar": "missed, with an error in a change of 2.7% among films, against a bar of 2% and 22% for predicting no change", "least_change_taken_as_resolved": "4%"}, "mean coordination number": {"bar": "missed, with an error in a change of 13% (15% among films), against a bar of 10% and 69% for predicting no change", "least_change_taken_as_resolved": "17%"}}}, "caution": "Some of these results are doubtful; see the notes after them.", "atoms_in_the_cell": {"Al": 33, "B": 3, "N": 16, "O": 42, "Si": 6}, "density_g_per_cm3": 3.065, "youngs_modulus_gpa": 166.07, "mean_coordination": 4.167, "mean_bond_length_angstrom": 1.794, "formation_energy_ev_per_atom": -2.543, "bulk_modulus_gpa": 128.419, "shear_modulus_gpa": 64.645, "failures": [], "structure_from_the_learned_potential": {"cubic_cell_side_angstrom": 10.241, "positions_angstrom": {"Al": [[7.358, 1.26, 1.987], [9.028, 6.444, 1.388], [4.697, 9.473, 7.395], [5.886, 4.693, 8.589], [2.09, 9.354, 1.228], [6.732, 7.194, 6.521], [7.326, 4.688, 4.555], [9.136, 7.383, 8.42], [2.796, 3.522, 7.686], [4.527, 5.12, 3.183], [1.87, 6.133, 1.532], [7.993, 7.795, 3.98], [8.339, 10.01, 7.72], [1.346, 9.19, 7.442], [4.399, 0.716, 1.206], [4.033, 7.95, 2.597], [6.51, 2.17, 6.489], [3.264, 6.098, 9.001], [7.52, 0.541, 4.688], [3.864, 6.972, 5.697], [2.615, 2.167, 5.09], [2.272, 3.203, 2.243], [8.788, 2.335, 9.611], [10.135, 0.964, 2.146], [0.258, 5.185, 9.175], [1.36, 6.248, 6.884], [8.9, 4.215, 6.642], [9.33, 3.647, 1.537], [9.86, 2.641, 4.242], [5.193, 2.459, 3.636], [1.792, 1.465, 10.042], [6.633, 4.097, 1.541], [0.111, 5.708, 4.076]], "B": [[0.658, 7.722, 4.984], [7.474, 8.588, 1.278], [4.464, 8.59, 10.117]], "N": [[1.059, 8.978, 5.479], [4.218, 9.176, 1.192], [0.471, 2.803, 2.562], [7.758, 2.696, 0.93], [8.637, 1.318, 3.413], [4.392, 7.149, 9.889], [0.81, 2.18, 5.622], [4.695, 1.752, 9.936], [5.21, 6.594, 2.276], [10.198, 0.247, 7.751], [6.118, 4.015, 3.372], [4.041, 4.355, 8.864], [1.699, 9.667, 9.585], [9.266, 4.379, 4.747], [1.411, 6.465, 5.111], [10.103, 1.228, 0.175]], "O": [[6.85, 7.771, 0.379], [1.445, 4.707, 7.765], [4.877, 9.402, 9.1], [7.256, 3.74, 6.086], [0.608, 7.59, 7.813], [3.583, 8.306, 4.39], [2.621, 0.977, 1.404], [7.519, 0.918, 9.004], [7.414, 9.895, 1.333], [1.772, 5.882, 10.017], [9.38, 2.804, 7.754], [9.667, 7.423, 4.36], [6.384, 2.978, 8.253], [5.485, 0.853, 7.392], [9.053, 8.991, 9.358], [5.202, 8.07, 6.447], [2.353, 7.707, 2.001], [6.019, 1.584, 4.897], [2.749, 4.944, 2.447], [2.994, 0.584, 4.452], [3.059, 6.688, 7.308], [6.36, 5.239, 0.047], [8.211, 5.014, 1.978], [2.451, 3.13, 0.393], [9.829, 3.859, 10.087], [3.58, 2.904, 6.314], [4.36, 5.621, 4.839], [9.359, 5.607, 7.643], [7.14, 9.147, 4.472], [7.886, 0.894, 6.384], [8.264, 7.826, 2.202], [9.433, 6.498, 9.958], [7.972, 8.258, 7.283], [3.041, 9.609, 6.789], [7.263, 6.468, 4.933], [5.592, 1.295, 2.369], [0.258, 5.892, 2.262], [6.478, 5.894, 7.59], [0.612, 9.661, 2.13], [3.421, 2.836, 3.59], [4.784, 3.817, 1.322], [1.736, 2.133, 8.275]], "Si": [[5.945, 1.466, 8.864], [4.05, 3.319, 10.233], [5.655, 6.647, 0.649], [0.415, 1.828, 7.221], [0.043, 10.036, 9.506], [2.612, 9.456, 5.115]]}}, "structure_relaxed_by_dft": {"cubic_cell_side_angstrom": 10.25, "positions_angstrom": {"Al": [[7.36, 1.264, 1.989], [9.035, 6.455, 1.385], [4.703, 9.493, 7.4], [5.904, 4.702, 8.593], [2.102, 9.362, 1.23], [6.754, 7.21, 6.522], [7.317, 4.694, 4.567], [9.153, 7.385, 8.427], [2.797, 3.525, 7.688], [4.533, 5.131, 3.184], [1.871, 6.136, 1.543], [7.991, 7.805, 3.965], [8.351, 10.02, 7.731], [1.352, 9.19, 7.462], [4.405, 0.721, 1.213], [4.037, 7.956, 2.611], [6.525, 2.169, 6.498], [3.26, 6.101, 9.006], [7.529, 0.54, 4.691], [3.908, 6.981, 5.72], [2.613, 2.157, 5.092], [2.277, 3.201, 2.246], [8.797, 2.351, 9.633], [10.146, 0.968, 2.138], [0.262, 5.193, 9.189], [1.373, 6.252, 6.881], [8.905, 4.217, 6.655], [9.337, 3.668, 1.55], [9.861, 2.633, 4.25], [5.195, 2.464, 3.65], [1.801, 1.468, 10.052], [6.635, 4.109, 1.547], [0.089, 5.696, 4.071]], "B": [[0.647, 7.71, 4.978], [7.477, 8.609, 1.256], [4.455, 8.599, 10.127]], "N": [[1.057, 8.96, 5.493], [4.213, 9.185, 1.199], [0.47, 2.808, 2.569], [7.764, 2.707, 0.938], [8.646, 1.318, 3.411], [4.389, 7.156, 9.899], [0.809, 2.191, 5.634], [4.694, 1.756, 9.943], [5.223, 6.609, 2.277], [10.211, 0.245, 7.759], [6.116, 4.022, 3.374], [4.05, 4.361, 8.862], [1.704, 9.674, 9.597], [9.254, 4.368, 4.75], [1.383, 6.447, 5.108], [10.113, 1.232, 0.176]], "O": [[6.847, 7.788, 0.358], [1.458, 4.72, 7.784], [4.864, 9.412, 9.106], [7.258, 3.743, 6.097], [0.616, 7.586, 7.818], [3.585, 8.297, 4.407], [2.631, 0.987, 1.404], [7.53, 0.917, 9.013], [7.409, 9.918, 1.318], [1.778, 5.89, 10.035], [9.388, 2.808, 7.771], [9.661, 7.424, 4.335], [6.395, 2.983, 8.266], [5.498, 0.857, 7.402], [9.066, 8.996, 9.366], [5.222, 8.088, 6.459], [2.359, 7.712, 2.01], [6.029, 1.588, 4.905], [2.761, 4.944, 2.449], [2.975, 0.57, 4.455], [3.072, 6.694, 7.308], [6.366, 5.246, 0.043], [8.208, 5.034, 1.98], [2.455, 3.136, 0.394], [9.84, 3.871, 10.108], [3.583, 2.886, 6.322], [4.364, 5.627, 4.842], [9.366, 5.602, 7.665], [7.139, 9.156, 4.468], [7.898, 0.894, 6.389], [8.264, 7.843, 2.184], [9.447, 6.507, 9.966], [7.999, 8.265, 7.278], [3.042, 9.617, 6.798], [7.266, 6.478, 4.934], [5.595, 1.306, 2.372], [0.254, 5.881, 2.254], [6.49, 5.905, 7.587], [0.627, 9.678, 2.138], [3.421, 2.827, 3.595], [4.792, 3.832, 1.314], [1.739, 2.138, 8.287]], "Si": [[5.955, 1.471, 8.882], [4.056, 3.328, 10.237], [5.661, 6.658, 0.644], [0.414, 1.828, 7.233], [0.048, 10.044, 9.522], [2.603, 9.448, 5.124]]}}, "notes_on_the_results": {"known_limit": "Over the 6 cells of amorphous Al₈₀Si₁₂B₈ oxynitride with 27% N, 2 of the 20 B atoms have only two neighbours. The learned potential's fast quench often leaves such atoms, so boron's coordination here, and the properties that depend on it, needn't be a real glass's."}, "run_times": ["melt and quench on the learned potential PET-MAD-S 1.6 (with VASP's single points, to correct its pressure), 6 runs (100 to 102 atoms): 3,529 to 7,956 s each on 4 vCPUs (AMD EPYC, Intel Xeon).", "r²SCAN+rVV10 relaxation in VASP, 6 runs (100 to 102 atoms): 218 to 386 s each on 16 vCPUs (AMD EPYC).", "r²SCAN response to a field in VASP, 4 runs (100 to 102 atoms): 355 to 821 s each on 16 vCPUs (AMD EPYC, Intel Xeon).", "r²SCAN+rVV10 force constants in VASP, 4 runs (100 to 102 atoms): 462 to 1,115 s each on 16 vCPUs (AMD EPYC).", "r²SCAN+rVV10 elastic constants in VASP, 6 runs (100 to 102 atoms): 503 to 954 s each on 16 vCPUs (AMD EPYC, Intel Xeon).", "HSE06 levels in VASP, 4 runs (100 to 102 atoms): 113 to 123 s each on 16 vCPUs (AMD EPYC).", "r²SCAN optical spectrum in VASP, 4 runs (100 to 102 atoms): 408 to 582 s each on 16 vCPUs (AMD EPYC)."]}